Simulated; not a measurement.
{"formula": "K2MgI2Br2", "space_group": "C2/m", "property": "spin–orbit splittings at the band edges", "method": {"name": "r²SCAN with spin–orbit coupling", "program": "dft", "known_error": "In our tests on 11 semiconductors with no atom heavier than tellurium, r²SCAN's split-off energies were typically 5% under the measured ones (in Carrier and Wei, arXiv:cond-mat/0403409), while its gaps are usually too narrow, and its spin splittings have had only one test against measurement (Sakano et al., arXiv:1205.3005)."}, "notes": ["The bands, and so the gap, were made self-consistent with spin–orbit coupling, with no atom moved.", "The crystal has an inversion, which with time reversal keeps every level twofold, so no band's spins are split.", "The remaining notes are on the crystal's structure and ground state.", "The gap of a halide in r²SCAN+rVV10 is typically 25 to 35% too narrow, by our tests.", "With spin–orbit coupling a gap in r²SCAN+rVV10 is usually too narrow, so it needn't be nearer the real one than the gap without."], "structure": {"cell": {"a": 16.064, "b": 4.371, "c": 8.085, "beta": 119.98}, "sites": [["K", "4i", 0.1537, 0, 0.6143], ["Mg", "2a", 0, 0, 0], ["I", "4i", 0.4739, 0, 0.2281], ["Br", "4i", 0.1814, 0, 0.2362]], "relaxed_in": "r²SCAN+rVV10", "starting_structure": "a calculated one from the Alexandria database"}, "values": {"r²SCAN_gap_without_the_coupling_eV": 4.28, "r²SCAN_gap_with_the_coupling_eV": 4.14, "valence_top_at": "Γ", "conduction_bottom_at": "Γ", "valence_spin_splitting_meV": 0, "valence_spin_splitting_coefficient_α_eV_Å": 0, "conduction_spin_splitting_meV": 0, "conduction_spin_splitting_coefficient_α_eV_Å": 0}, "ground_state": {"method": "r²SCAN+rVV10", "program": "dft", "energy_above_hull_meV_per_atom": 65, "magnetic_order": "none"}, "notes_on_the_results": {"notes": ["Without the coupling, neither edge is a threefold level that lies clear of the other bands, so no split-off energy is given."]}, "run_times": {"this_property": ["r²SCAN single point, 2 runs (7 atoms): 9 s (48 k-points) and 18 s (200 k-points) on 4 vCPUs (Intel Xeon).", "r²SCAN single point with band energies, 3 runs (7 atoms, 48 k-points): from 9 s (bands at 19 k-points) to 20 s (bands at 106 k-points) on 4 vCPUs (Intel Xeon), summing to 41 s.", "r²SCAN+SOC single point with band energies (7 atoms, 48 k-points, with a search for the band edges over many further k-points): 8 s on 16 vCPUs (Intel Xeon).", "Together these used 6.7 vCPU-minutes."]}}